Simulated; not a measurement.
{"step": "SiBr2Cl* → SiBrCl* + Br*", "face": "ZrSi₂(021)", "about": "Part of a network of reactions for the thermal atomic layer deposition of ZrSi2 on itself. The slab was cut from the crystal at rev-vdW-DF2's lattice (a = 3.698, b = 14.789, c = 3.674 Å), and is 8.9 Å thick, with its lowest 56% of atoms held and Si outermost. In rev-vdW-DF2 it had the lowest surface energy, by only 2.8%, of 36 endings of 9 low-index faces that aren't polar, each in its smallest cell, at chemical potentials midway between those of the film's equilibria with its two neighbouring solids. In rev-vdW-DF2's tests of this slab with Cl, CO and an adatom, a finer k-mesh than the energies' moved an energy of adsorption by up to 0.02 eV (1.3%), a wider cell (where the site was the same) by 0.03 eV (2.3%), and more held layers by 0.10 eV (7.1%), where the percentages are of those energies' mean size. By rev-vdW-DF2's static energies this ending would take up more Si even at the film's Si-poor limit, so a lone fragment here binds to a face that would probably be partly covered.", "method": "Plane-wave PAW DFT in our DFT code. rev-vdW-DF2 made the structures and vibrations, from starts that learned potentials proposed, and r²SCAN+rVV10, optB88-vdW and RPBE are single points on those structures. optB88-vdW is close kin to rev-vdW-DF2, so their agreement shows little, and RPBE has no dispersion, so it binds large fragments too weakly. A star marks what is adsorbed. Each fragment is alone in its cell on a clean face, where a film that grows is crowded and rough. Energies are electronic, with no zero-point energy unless they say so. The slab is Zr18Si36, with its lowest 30 atoms held, in a cell of 0.92 nm² by 25 Å, with a dipole correction. Its k-mesh is 2×2 shifted for structures and 3×3 for energies, which are extrapolated from a Gaussian smearing of 0.2 eV. Each energy had a search for lower electronic states. rev-vdW-DF2's also tested for a magnet, and the other methods have spin only where it found one. Wavenumbers are with the slab held still, so by the reduced mass the stretch of a bond to one of its atoms is too low, by up to about half where that atom is much the lighter. Reactants and products are each at their lowest found, and apart, from runs that aren't among those timed here. Atoms count as bonded within 1.22 times the sum of their covalent radii plus 0.1 Å, and hollows of different stacking aren't told apart.", "search": "The learned potential PET-MAD began 18 scans and 40 guesses with the bonds half made, and refined the lowest, which it also tried at 24 other places. Another learned potential climbed from 32 copies of the lowest tops. DFT tried 4 of the lowest paths, and a lower one may exist. Moves between sites and conformers are taken to be faster than the step. One calculator jumped between all these structures, which is the likely cause of any warning on its trajectory's energy.", "known_errors": ["Against 15 barriers of small molecules on Ru, Rh, Ir and NiAl, derived from measurements (three are those of functionals that match molecular beams, one of them RPBE), the mean absolute error was 0.41 eV (46% of the mean size) in rev-vdW-DF2, 0.50 (55%) in r²SCAN+rVV10, 0.35 (39%) in optB88-vdW and 0.16 (18%) in RPBE. On average rev-vdW-DF2 put the 7 from the gas 0.56 eV (77%) too low, the 5 splittings on the surface 0.29 eV (31%) too low and the 3 recombinations 0.28 eV (22%) too high. In rev-vdW-DF2, 29 differences between them of over 0.2 eV (0.87 on average) were 58% off, and 86% had the right sign. So rev-vdW-DF2 missed our pass mark (0.2 eV and 25%, with differences under 50% off and 85% right in sign). RPBE met it. Trends between faces are barely tested. No measured case had a halogen, a precursor or a large ligand, or was on Mo or a silicide.", "A random 162 steps were searched again on PET-MAD alone, about three times as hard and from another seed. In rev-vdW-DF2 its top was over 0.1 eV lower (about 14% of a typical barrier) in 24, and that much higher in 11. Only 10 of the lower ones were converged saddles that lead to the products, and those were at most 0.5 eV lower.", "As a test of the program alone, VASP made r²SCAN+rVV10 single points on the same structures for 1099 steps of smaller fragments without spin. Its barriers differed from our DFT code's by a mean 0.004 eV (0.6% of their mean size), and by at most 0.03."], "outcome": "The top is a saddle that was converged on DFT's forces, with a negative curvature along its mode. DFT relaxations from its two sides gave the structures before and after it. Those could stop at 0.05 eV/Å, so either may be a shelf and no true minimum.", "top_above_the_reactants_eV": {"rev-vdW-DF2": 0.09, "r²SCAN+rVV10": 0.28, "optB88-vdW": 0.17, "RPBE": 0.28, "range": "0.19 eV, 93% of their mean size (0.19 eV without RPBE)"}, "reaction_energy_eV": {"rev-vdW-DF2": -0.81, "r²SCAN+rVV10": -0.87, "optB88-vdW": -0.72, "RPBE": -0.78, "range": "0.15 eV, 19% of their mean size (0.15 eV without RPBE)", "signs": "agree"}, "rates": {"about": "By transition-state theory, at kT/h over the highest in free energy of the top and the two sides, with no tunnelling, diffusion or count of equivalent paths. Where two fragments meet, a constant is per site, and is to be multiplied by both coverages. The adsorbate's atoms vibrate harmonically on a rigid slab, with imaginary modes and those under 50 cm⁻¹ raised to that, which understates the entropy of what is loosely bound.", "°C": [200, 300, 400], "forward": {"rev-vdW-DF2_zero_point_change_to_the_top_eV": -0.03, "rev-vdW-DF2_prefactor_over_the_top_at_300_°C_per_s": "1.9e+12", "log10_rate_constant_per_s": {"rev-vdW-DF2": [11.5, 11.7, 11.8], "r²SCAN+rVV10": [9.6, 10.1, 10.4], "optB88-vdW": [10.8, 11.0, 11.3], "RPBE": [9.6, 10.1, 10.4], "range": [1.9, 1.6, 1.4], "range_without_RPBE": [1.9, 1.6, 1.4]}}, "backward": {"rev-vdW-DF2_zero_point_change_to_the_top_eV": -0.02, "rev-vdW-DF2_prefactor_over_the_top_at_300_°C_per_s": "2.0e+12", "log10_rate_constant_per_s": {"rev-vdW-DF2": [2.8, 4.5, 5.7], "r²SCAN+rVV10": [0.2, 2.3, 3.8], "optB88-vdW": [3.0, 4.7, 5.8], "RPBE": [1.2, 3.1, 4.5], "range": [2.8, 2.4, 2.0], "range_without_RPBE": [2.8, 2.4, 2.0]}}}, "in_rev-vdW-DF2": {"apart": {"SiBr2Cl*": "Si to 1 Si; Br to 1 Zr", "Br*": "Br to 1 Si and 1 Zr", "SiBrCl*": "Si to 2 Si and 1 Zr"}, "along_the_path": {"before": {"eV_against_the_top_on_the_structures_mesh": -0.01, "parting_Si2–Br4_Å": 2.58, "bonded": "Si to 2 Si; Br to 1 Zr (×2)"}, "top": {"eV_against_the_top_on_the_structures_mesh": 0.0, "parting_Si2–Br4_Å": 2.85, "bonded": "Si to 2 Si; Br to 1 Zr (×2)"}, "after": {"eV_against_the_top_on_the_structures_mesh": -0.51, "parting_Si2–Br4_Å": 4.7, "bonded": "Si to 2 Si and 1 Zr; Br to 1 Zr; Br to 1 Si and 2 Zr"}}, "at_the_top": {"bonds_to_the_slab_Å": {"Si2–Si(s)": [2.41, 2.45], "Br3–Zr(s)": [2.9], "Br4–Zr(s)": [2.78]}, "own_bonds_Å": {"Cl1–Si2": 2.08, "Si2–Br3": 2.49, "Si2–Br4": 2.85}, "bader_charge_e": -0.74, "bader_charges_e": {"Cl1": -0.72, "Si2": 1.09, "Br3": -0.55, "Br4": -0.55}, "work_function_eV": {"clean": 4.95, "with_it": 5.41}, "d_band_centre_of_the_bonded_atoms_when_clean_eV": 1.31, "largest_move_of_a_slab_atom_Å": 0.25, "wavenumbers_cm-1": "18i 54 64 74 77 94 109 129 145 216 255 493", "structure_Å": "Cl1 0.00 0.00 2.81; Si2 -1.02 0.59 1.10; Br3 -3.36 0.32 1.90; Br4 -1.33 3.34 1.80; Si(s) 0.44 1.76 -0.49; Si(s) -1.47 -1.12 -0.53; Zr(s) -3.86 0.41 -0.96; Zr(s) -1.82 3.44 -0.93"}}, "run_times": ["a search for a fragment's poses with the learned potential PET-MAD (58 atoms): 687 s on 16 vCPUs (Intel Xeon).", "a search for a step's saddles with the learned potential PET-MAD (58 atoms): 581 s on 16 vCPUs (AMD EPYC).", "rev-vdW-DF2 search for a saddle and its ends in our DFT code, with the learned potential PET-MAD choosing the steps, 2 runs (58 atoms): 285 to 368 s each on 16 vCPUs (AMD EPYC, Intel Xeon).", "rev-vdW-DF2 relaxation of a slab in our DFT code (54 atoms): 18 s on 16 vCPUs (AMD EPYC).", "rev-vdW-DF2 single point on a slab in our DFT code, with a search for lower electronic states, 3 runs (54 to 58 atoms): 11 to 319 s each on 16 vCPUs (AMD EPYC, Intel Xeon).", "r²SCAN+rVV10 single point on a slab in our DFT code, with a search for lower electronic states, 2 runs (54 to 58 atoms): 100 to 105 s each on 16 vCPUs (Intel Xeon).", "optB88-vdW single point on a slab in our DFT code, with a search for lower electronic states, 2 runs (54 to 58 atoms): 24 to 50 s each on 16 vCPUs (AMD EPYC, Intel Xeon).", "RPBE single point on a slab in our DFT code, with a search for lower electronic states, 2 runs (54 to 58 atoms): 16 s each on 16 vCPUs (AMD EPYC).", "searches for saddles and their ends with a learned potential, and not DFT (58 atoms): 31 s on one shared H100.", "rev-vdW-DF2 force constants of an adsorbate by finite differences in our DFT code (58 atoms): 343 s on 16 vCPUs (Intel Xeon)."]}